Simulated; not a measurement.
{"formula": "CaIn5Ga", "space_group": "P4/mmm", "property": "optical response and colour of a metal", "method": {"name": "r²SCAN", "program": "dft", "known_error": "In our tests on 21 metals, its reflectance near 633 nm missed the measured one by 4 percentage points in the median, but by 19 to 28 in copper, TiN and AuAl₂, and in an earlier test by 38 in VN."}, "notes": ["The spectrum is that of independent particles, without local fields or spin–orbit coupling. The free electrons' damping isn't calculated, but taken as 0.1 eV. The transitions between bands are smeared by 0.1 eV, and their lifetimes, which would smooth peaks and dips, are left out.", "A reflectance is a flat surface's at normal incidence, and the colour is that of its mirror reflection in daylight. They and ε are means over polarisations. The film is free-standing and has that mean ε, and the sunlight is AM1.5G. The sphere is far smaller than the wavelength, and a value for a range is a mean over photon energy. The dip is the lowest clear local minimum from 390 to 750 nm, and its place is only rough.", "The lowest plasmon is taken as the first energy at which ε₁ rises through zero with an ε₂ under 2, or under 5 if that zero is sharp. The strongest peak of energy loss can lie far higher. Over 8 eV ε₁ often grazes zero, so the plasmon can be many eV wide, and another zero could have counted. Its energy hasn't been tested against measurement."], "structure": {"cell": {"a": 4.874, "c": 7.602}, "sites": [["Ca", "1a", 0, 0, 0], ["In", "1c", 0.5, 0.5, 0], ["In", "4i", 0, 0.5, 0.2918], ["Ga", "1b", 0, 0, 0.5]], "relaxed_in": "r²SCAN", "starting_structure": "a calculated one from the Alexandria database"}, "values": {"unscreened_plasma_energy_of_free_electrons_eV": 6.49, "least_unscreened_plasma_energy_over_polarisations_eV": 6.26, "polarisation_of_plasmon_and_onset": "none, as they are those of the mean ε", "lowest_plasmon_eV": 11.44, "interband_onset_eV": null, "reflectance_percent": {"450 nm": 74, "550 nm": 72, "633 nm": 75, "650 nm": 75}, "permittivity_at_633_nm": {"ε1": -21, "ε2": 23}, "dip_in_reflectance": {"wavelength_nm": 530, "reflectance_percent": 72}, "interband_ε2": {"0.5 eV": 113, "0.75 eV": 65, "1 eV": 47, "1.25 eV": 39, "1.5 eV": 32, "2 eV": 22, "3 eV": 11, "5 eV": 2.6}, "plasmonic_quality_−ε1/ε2_at_633_nm": 0.89, "colour_CIELAB": {"L*": 89, "a*": 2, "b*": 0, "C*": 2}, "sunlight_absorbed_by_an_opaque_piece_percent": 22, "daylight_through_a_10_nm_film_percent": 18, "width_of_hyperbolic_range_eV": 0.0, "absorption_of_a_small_sphere_in_water_um2_per_um3": {"400 to 700 nm": 10, "700 to 1350 nm": 2.4}, "mean_interband_ε2_from_800_to_2500_nm": 53}, "ground_state": {"method": "r²SCAN", "program": "dft", "energy_above_hull_meV_per_atom": 70, "magnetic_order": "none"}, "notes_on_the_results": {"notes": ["The free electrons' plasma energy is 6.49 eV (6.6 across c and 6.3 along c). With the transitions between bands, the lowest plasmon lies at 11.44 eV, where the mean ε₁ rises through zero and ε₂, with the free electrons' part, is 0.14.", "The mean ε₂ of the transitions between bands is already over 1 at 0.3 eV, the lowest energy that is looked at, so no onset is given. A clear window, in which it stays under 1 just above the plasmon, is looked for only where the plasmon lies under 5 eV.", "At 633 nm, depending on the polarisation, it reflects 73% across c and 78% along c, a contrast of 4 points by the unrounded values.", "The absorption of a small sphere of it in water has no strong, clear peak between 0.5 and 5 eV, but rises to 109 μm² per μm³ by 5 eV. The sphere's plasmon needs ε₁ near −3.5 and a small ε₂."]}, "run_times": {"this_property": ["r²SCAN single point with independent-particle optics (7 atoms, 384 k-points, 192-point k-mesh for the optics, 101 bands, k·p interpolation between the k-points): 72 s on 4 vCPUs (AMD EPYC)."]}}